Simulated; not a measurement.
{"material": "amorphous Si₉₂B₈ oxynitride with 61% N", "family": "silicate glasses and oxynitrides", "design": {"base": "Si", "second": "B", "second_percent": 8, "third": null, "third_percent": 0, "fourth": null, "fourth_percent": 0, "nitrogen": 61}, "nominal_atomic_percent": {"B": 3.2, "N": 36.62, "O": 23.41, "Si": 36.77}, "method": "One cell of this glass, which learned potentials quenched from the melt and DFT then relaxed. One cell's values scatter about the glass's. Springs kept the hot anions from pairing. So fast a quench leaves more disorder than a real glass has, and the composition may really crystallise or unmix. VASP then calculated the cells in r²SCAN+rVV10 at one k-point, without spin. A cell counts as relaxed if no force is over 0.15 eV/Å. A learned potential proposes how the ions follow a strain or a field, and directions in which it slides are pinned. That can leave one cell's modulus a fifth too high. The moduli are Voigt's averages, an upper bound. Neighbours are counted within 1.32 times the cation's usual distance to its three nearest anions, and their means are over the cations. The mean bond length averages each kind of bond's median. The formation energy is from the elements' crystals and molecules, whose runs had their own cutoff and k-meshes, with no correction. The electrons' responses are plain r²SCAN's. The spectrum is of independent electrons on a finer mesh, with the empty bands raised by HSE06's shift. Tauc's line is fitted where α is 30,000 to 200,000 per cm, and no gap is given where it ends well below the cells' lowest transitions. The index is at 633 nm, from ε∞ in a finite field, with that spectrum's dispersion.", "check_against_measurements": {"summary": "Against measurements on dense films and bulk glasses of oxides and oxynitrides, this method's mean error, and its root-mean-square error in a change, were: density 1% low and 5% (45 cases); Young's modulus 18% low and 21% (29 cases); index 1% high and 3% (34 cases); dielectric constant κ 3% low and 37% (76 cases); Tauc gap 13% low and 23% (31 cases, and 1 with no value). Over amorphous materials of all sorts, they were 1% high and 2% for 50 bond lengths, and 1% high and 13% for 53 coordination numbers. No formation energy or thermal conductivity was compared.", "properties": {"density": {"bar": "met", "least_change_taken_as_resolved": "12%"}, "Young's modulus": {"bar": "missed, with an error in a change of 21% (23% among films), against a bar of 11% and 64% for predicting no change", "least_change_taken_as_resolved": "26%"}, "refractive index": {"bar": "missed, with an error in a change of 4.1% among films, against a bar of 3.5% and 19% for predicting no change", "least_change_taken_as_resolved": "7%"}, "dielectric constant κ": {"bar": "missed, with an error in a change of 37% (45% among films), against a bar of 15% and 90% for predicting no change", "least_change_taken_as_resolved": "57%"}, "Tauc gap": {"bar": "missed, with an error in a change of 23%, against a bar of 9% and 39% for predicting no change", "least_change_taken_as_resolved": "26%"}, "mean bond length": {"bar": "missed, with an error in a change of 2.7% among films, against a bar of 2% and 22% for predicting no change", "least_change_taken_as_resolved": "4%"}, "mean coordination number": {"bar": "missed, with an error in a change of 13% (15% among films), against a bar of 10% and 69% for predicting no change", "least_change_taken_as_resolved": "17%"}}}, "atoms_in_the_cell": {"B": 3, "N": 37, "O": 23, "Si": 37}, "density_g_per_cm3": 2.795, "youngs_modulus_gpa": 176.37, "mean_coordination": 3.9, "mean_bond_length_angstrom": 1.686, "formation_energy_ev_per_atom": -1.673, "static_dielectric_constant": 6.472, "refractive_index": 1.832, "tauc_gap_ev": 5.215, "bulk_modulus_gpa": 108.152, "shear_modulus_gpa": 71.8, "electronic_dielectric_constant": 3.281, "hse06_gap_between_levels_at_gamma_ev": 4.547, "failures": [], "structure_from_the_learned_potential": {"cubic_cell_side_angstrom": 10.528, "positions_angstrom": {"B": [[0.762, 7.534, 8.002], [2.659, 1.834, 4.347], [9.936, 6.486, 7.137]], "N": [[2.29, 9.31, 1.55], [4.148, 3.252, 1.83], [4.554, 0.24, 2.648], [4.099, 6.426, 4.981], [8.014, 3.579, 4.772], [1.855, 2.558, 8.98], [9.079, 2.575, 7.337], [2.073, 7.677, 8.561], [2.309, 2.114, 3.027], [5.427, 3.863, 5.714], [5.658, 0.899, 9.782], [7.767, 7.581, 1.424], [3.082, 0.483, 4.784], [4.092, 1.738, 7.568], [2.872, 2.883, 5.311], [8.433, 1.46, 10.012], [6.562, 6.599, 5.067], [5.679, 6.081, 10.289], [5.376, 9.225, 5.214], [0.598, 0.686, 10.497], [5.476, 1.465, 5.202], [0.103, 6.294, 8.664], [2.588, 10.262, 8.996], [1.318, 0.848, 6.845], [0.18, 3.128, 5.649], [2.928, 1.282, 0.554], [9.126, 5.626, 6.333], [9.776, 5.754, 0.874], [9.357, 0.043, 6.107], [4.807, 8.029, 2.784], [10.428, 7.841, 6.909], [6.83, 8.856, 10.043], [9.284, 3.977, 9.796], [4.463, 3.765, 9.078], [8.866, 5.889, 3.491], [4.869, 9.06, 8.117], [1.111, 3.485, 1.046]], "O": [[6.356, 2.522, 3.157], [2.051, 7.444, 3.432], [8.929, 8.097, 4.836], [2.46, 5.138, 9.745], [6.716, 4.791, 2.439], [6.582, 2.826, 0.717], [4.378, 9.273, 0.288], [8.082, 6.572, 9.349], [2.57, 5.081, 2.889], [1.527, 5.427, 5.132], [2.341, 4.459, 7.257], [10.342, 7.954, 2.334], [7.501, 8.633, 7.03], [5.35, 5.83, 7.488], [6.79, 0.292, 7.319], [7.126, 0.131, 1.47], [6.786, 3.053, 8.542], [0.803, 9.484, 4.838], [1.594, 6.968, 0.705], [9.316, 10.022, 8.603], [9.274, 9.606, 0.622], [9.096, 3.479, 2.176], [2.729, 9.047, 6.517]], "Si": [[9.587, 0.207, 10.051], [4.739, 0.123, 4.408], [5.299, 2.255, 8.768], [1.675, 6.503, 9.727], [5.331, 5.22, 8.984], [9.169, 3.837, 6.055], [2.473, 1.21, 8.094], [5.355, 5.579, 5.839], [6.006, 9.38, 6.83], [6.938, 7.153, 10.416], [1.679, 3.963, 5.829], [4.37, 2.498, 6.043], [3.151, 8.957, 8.069], [7.738, 9.222, 0.928], [5.237, 7.658, 4.328], [6.948, 1.302, 0.338], [10.0, 9.014, 5.617], [6.443, 2.817, 4.751], [1.406, 7.944, 2.032], [1.506, 2.133, 0.069], [2.471, 3.655, 2.224], [2.794, 3.938, 8.716], [8.404, 2.776, 8.907], [8.154, 4.367, 3.19], [5.419, 9.703, 9.649], [9.353, 5.702, 9.742], [1.969, 10.21, 5.705], [9.181, 6.84, 2.07], [10.296, 1.564, 6.518], [8.283, 6.592, 4.961], [5.817, 3.503, 1.972], [2.634, 6.127, 4.147], [8.266, 10.081, 7.364], [9.986, 4.045, 0.933], [4.096, 9.219, 1.921], [2.133, 10.344, 0.174], [3.656, 1.553, 2.03]]}}, "structure_relaxed_by_dft": {"cubic_cell_side_angstrom": 10.516, "positions_angstrom": {"B": [[0.769, 7.536, 7.99], [2.658, 1.838, 4.347], [9.918, 6.484, 7.124]], "N": [[2.288, 9.299, 1.554], [4.144, 3.266, 1.799], [4.559, 0.238, 2.639], [4.088, 6.419, 4.978], [8.004, 3.565, 4.77], [1.842, 2.559, 8.963], [9.071, 2.558, 7.33], [2.076, 7.663, 8.559], [2.332, 2.129, 3.028], [5.428, 3.864, 5.73], [5.662, 0.897, 9.773], [7.76, 7.573, 1.434], [3.085, 0.483, 4.778], [4.093, 1.721, 7.569], [2.87, 2.884, 5.312], [8.432, 1.459, 10.008], [6.547, 6.586, 5.069], [5.648, 6.073, 10.31], [5.38, 9.213, 5.201], [0.608, 0.681, 10.475], [5.466, 1.47, 5.19], [0.101, 6.294, 8.665], [2.587, 10.242, 8.976], [1.316, 0.838, 6.825], [0.183, 3.125, 5.643], [2.93, 1.276, 0.551], [9.1, 5.614, 6.343], [9.748, 5.741, 0.885], [9.345, 0.042, 6.083], [4.823, 8.011, 2.769], [10.427, 7.823, 6.889], [6.815, 8.838, 10.041], [9.281, 3.969, 9.782], [4.457, 3.759, 9.05], [8.862, 5.869, 3.502], [4.868, 9.043, 8.103], [1.113, 3.481, 1.049]], "O": [[6.334, 2.549, 3.153], [2.055, 7.454, 3.439], [8.912, 8.082, 4.828], [2.478, 5.145, 9.737], [6.716, 4.804, 2.425], [6.574, 2.825, 0.712], [4.362, 9.268, 0.283], [8.057, 6.553, 9.353], [2.556, 5.091, 2.89], [1.503, 5.433, 5.126], [2.332, 4.474, 7.247], [10.323, 7.945, 2.354], [7.502, 8.619, 7.03], [5.319, 5.848, 7.498], [6.779, 0.295, 7.3], [7.142, 0.129, 1.475], [6.784, 3.046, 8.534], [0.803, 9.474, 4.814], [1.567, 6.967, 0.71], [9.309, 10.025, 8.581], [9.275, 9.576, 0.598], [9.084, 3.46, 2.173], [2.719, 9.021, 6.504]], "Si": [[9.587, 0.209, 10.035], [4.739, 0.121, 4.397], [5.296, 2.254, 8.762], [1.659, 6.495, 9.719], [5.307, 5.225, 8.993], [9.16, 3.83, 6.051], [2.47, 1.208, 8.078], [5.338, 5.579, 5.85], [6.002, 9.359, 6.819], [6.915, 7.14, 10.422], [1.676, 3.966, 5.819], [4.364, 2.494, 6.05], [3.151, 8.935, 8.056], [7.738, 9.204, 0.925], [5.232, 7.643, 4.321], [6.95, 1.301, 0.341], [9.992, 8.999, 5.598], [6.43, 2.819, 4.752], [1.397, 7.943, 2.039], [1.508, 2.131, 0.065], [2.477, 3.667, 2.217], [2.783, 3.938, 8.703], [8.398, 2.769, 8.897], [8.143, 4.351, 3.188], [5.415, 9.692, 9.636], [9.338, 5.696, 9.739], [1.971, 10.19, 5.688], [9.166, 6.828, 2.086], [10.287, 1.555, 6.495], [8.27, 6.574, 4.968], [5.805, 3.524, 1.954], [2.619, 6.13, 4.152], [8.26, 10.078, 7.339], [9.974, 4.035, 0.933], [4.094, 9.2, 1.919], [2.148, 10.323, 0.164], [3.662, 1.554, 2.021]]}}, "run_times": ["melt and quench on the learned potential PET-MAD-S 1.6 (with VASP's single points, to correct its pressure), 6 runs (100 to 103 atoms): 5,249 to 10,079 s each on 4 vCPUs (AMD EPYC).", "r²SCAN+rVV10 relaxation in VASP, 6 runs (100 to 103 atoms): 181 to 425 s each on 16 vCPUs (AMD EPYC, Intel Xeon).", "r²SCAN response to a field in VASP, 4 runs (100 atoms): 441 to 1,616 s each on 16 vCPUs (AMD EPYC, Intel Xeon).", "r²SCAN+rVV10 force constants in VASP, 4 runs (100 atoms): 411 to 1,844 s each on 16 vCPUs (AMD EPYC, Intel Xeon).", "r²SCAN+rVV10 elastic constants in VASP, 6 runs (100 to 103 atoms): 544 to 1,264 s each on 16 vCPUs (AMD EPYC, Intel Xeon).", "HSE06 levels in VASP, 4 runs (100 atoms): 94 to 115 s each on 16 vCPUs (AMD EPYC, Intel Xeon).", "r²SCAN optical spectrum in VASP, 4 runs (100 atoms): 463 to 654 s each on 16 vCPUs (AMD EPYC, Intel Xeon)."]}